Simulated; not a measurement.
{"material": "amorphous La₀.₈Sn₀.₂O₁.₆ on GaN", "family": "amorphous insulators on GaN and silicon carbide", "design": {"channel": "GaN", "host": "La", "guest": "Sn", "share": 0.2, "nitrogen": 0}, "what": "one periodic stack of amorphous La₀.₈Sn₀.₂O₁.₆ and GaN(0001), with two interfaces", "formula": "Ga120La32Sn8H18N120O73", "method": "Quenched from the melt with the learned potential PET-MAD, and partly relaxed in r²SCAN with the channel's inner planes held. The barriers use this stack's line-up, HSE06 edges for the channel, and dielectric-dependent PBE0 edges for the vibrating glass. The channel is two mirrored halves, whose backs are capped with hydrogen and face each other across a gap.", "check_against_measurements": {"summary": "Barriers for holes were compared with 18 photoemission values from three groups, mostly of simple oxides on GaN. A change of insulator within one group's values was 0.63 eV off, against 1.03 eV for predicting no change, but among the metal oxides alone it was hardly better than predicting no change. Barriers for electrons failed the same check (1.6 eV off, no better than no change), and oxynitrides, the interface's own dipole and the other properties are unchecked.", "properties": {"barrier for holes": {"bar": "missed, with an error in a change of 0.63 eV, where 0.5 was allowed and predicting no change gives 1.03", "least_change_taken_as_resolved": "0.65 eV"}}, "failed": {"barrier for electrons": "an error in a change of 1.63 eV, against a bar of 0.50 and 1.60 for predicting no change"}}, "known_limit": "Against 12 measured cases on GaN and SiC, ten of this method's conduction edges were within about 0.8 eV, as often high as low. MgO's was about 3 eV too low, and that of an oxide of Al and Ti 1.5 eV too high. So a change in the barrier for electrons between insulators was no better than predicting none.", "caveats": ["By our own rule, a cell is partly crystallised if its cations' strongest Bragg peak is over half a perfect crystal's. Glassy ones have 0.15 to 0.4 of it, and some lie between.", "The hybrid's gaps of these glasses can miss those of real films by about 2 eV either way. Silica's is 9.9 eV against a measured 8.9 (Afanas'ev and Stesmans, 2000), and MgO's barriers on GaN are 2.3 eV for holes and 0.1 for electrons, against a measured 1.2 and 2.8 (Supardan and colleagues, 2019)."], "against_photoemission": "This very pair wasn't compared. In the check's La₂O₃ on GaN, the barrier for holes is 0.97 eV below one group's measured value. This design may miss by another amount.", "quench_ps": 13.8, "partly_crystallised": false, "strongest_bragg_peak_of_the_cations": 0.436, "barriers_ev": {"electrons": 1.052, "holes": 0.701}, "r2scan_gap_at_one_k_point_ev": 1.998, "largest_force_left_ev_angstrom": 0.092, "structure_from_learned_potential": {"lattice_angstrom": [[9.567, 5.524, 0.0], [-9.567, 5.524, 0.0], [0.0, 0.0, 49.218]], "sites_fractional": [["Ga", 0.9929, 0.4877, 0.5726], ["Ga", 0.1636, 0.8313, 0.5626], ["Ga", 0.9977, 0.002, 0.572], ["Ga", 0.1692, 0.3325, 0.5712], ["Ga", 0.3331, 0.6642, 0.5615], ["Ga", 0.3263, 0.1581, 0.5706], ["Ga", 0.5037, 0.4999, 0.5699], ["Ga", 0.6679, 0.8317, 0.5719], ["Ga", 0.4922, 0.992, 0.5708], ["Ga", 0.661, 0.3246, 0.5693], ["Ga", 0.8327, 0.6555, 0.572], ["Ga", 0.829, 0.1599, 0.5695], ["N", 0.1612, 0.6602, 0.5582], ["N", 0.3309, 0.9955, 0.5555], ["N", 0.1644, 0.1642, 0.5572], ["N", 0.3349, 0.4983, 0.5561], ["N", 0.501, 0.8305, 0.5564], ["N", 0.4942, 0.3275, 0.5572], ["N", 0.6721, 0.6667, 0.5578], ["N", 0.8302, 0.9944, 0.5567], ["N", 0.6593, 0.1571, 0.5569], ["N", 0.8318, 0.492, 0.5571], ["N", 0.9957, 0.8299, 0.558], ["N", 0.9997, 0.329, 0.5574], ["Ga", 0.1638, 0.664, 0.5158], ["Ga", 0.3354, 0.002, 0.5161], ["Ga", 0.1661, 0.1661, 0.5178], ["Ga", 0.3335, 0.4967, 0.5163], ["Ga", 0.5035, 0.8359, 0.5165], ["Ga", 0.4993, 0.3325, 0.5176], ["Ga", 0.6678, 0.6673, 0.518], ["Ga", 0.833, 0.9993, 0.5176], ["Ga", 0.6664, 0.1659, 0.5174], ["Ga", 0.833, 0.4991, 0.5177], ["Ga", 0.9964, 0.8333, 0.5172], ["Ga", 1.0, 0.3324, 0.5179], ["N", 0.0, 0.5, 0.5043], ["N", 0.1667, 0.8333, 0.5043], ["N", 0.0, 0.0, 0.5043], ["N", 0.1667, 0.3333, 0.5043], ["N", 0.3333, 0.6667, 0.5043], ["N", 0.3333, 0.1667, 0.5043], ["N", 0.5, 0.5, 0.5043], ["N", 0.6667, 0.8333, 0.5043], ["N", 0.5, 0.0, 0.5043], ["N", 0.6667, 0.3333, 0.5043], ["N", 0.8333, 0.6667, 0.5043], ["N", 0.8333, 0.1667, 0.5043], ["Ga", 0.0, 0.5, 0.4645], ["Ga", 0.1667, 0.8333, 0.4645], ["Ga", 0.0, 0.0, 0.4645], ["Ga", 0.1667, 0.3333, 0.4645], ["Ga", 0.3333, 0.6667, 0.4645], ["Ga", 0.3333, 0.1667, 0.4645], ["Ga", 0.5, 0.5, 0.4645], ["Ga", 0.6667, 0.8333, 0.4645], ["Ga", 0.5, 0.0, 0.4645], ["Ga", 0.6667, 0.3333, 0.4645], ["Ga", 0.8333, 0.6667, 0.4645], ["Ga", 0.8333, 0.1667, 0.4645], ["N", 0.1667, 0.6667, 0.4515], ["N", 0.3333, 1.0, 0.4515], ["N", 0.1667, 0.1667, 0.4515], ["N", 0.3333, 0.5, 0.4515], ["N", 0.5, 0.8333, 0.4515], ["N", 0.5, 0.3333, 0.4515], ["N", 0.6667, 0.6667, 0.4515], ["N", 0.8333, 1.0, 0.4515], ["N", 0.6667, 0.1667, 0.4515], ["N", 0.8333, 0.5, 0.4515], ["N", 0.0, 0.8333, 0.4515], ["N", 1.0, 0.3333, 0.4515], ["Ga", 0.1667, 0.6667, 0.4118], ["Ga", 0.3333, 1.0, 0.4118], ["Ga", 0.1667, 0.1667, 0.4118], ["Ga", 0.3333, 0.5, 0.4118], ["Ga", 0.5, 0.8333, 0.4118], ["Ga", 0.5, 0.3333, 0.4118], ["Ga", 0.6667, 0.6667, 0.4118], ["Ga", 0.8333, 1.0, 0.4118], ["Ga", 0.6667, 0.1667, 0.4118], ["Ga", 0.8333, 0.5, 0.4118], ["Ga", 0.0, 0.8333, 0.4118], ["Ga", 1.0, 0.3333, 0.4118], ["N", 0.0, 0.5, 0.3988], ["N", 0.1667, 0.8333, 0.3988], ["N", 0.0, 0.0, 0.3988], ["N", 0.1667, 0.3333, 0.3988], ["N", 0.3333, 0.6667, 0.3988], ["N", 0.3333, 0.1667, 0.3988], ["N", 0.5, 0.5, 0.3988], ["N", 0.6667, 0.8333, 0.3988], ["N", 0.5, 0.0, 0.3988], ["N", 0.6667, 0.3333, 0.3988], ["N", 0.8333, 0.6667, 0.3988], ["N", 0.8333, 0.1667, 0.3988], ["Ga", 0.0, 0.5, 0.359], ["Ga", 0.1667, 0.8333, 0.359], ["Ga", 0.0, 0.0, 0.359], ["Ga", 0.1667, 0.3333, 0.359], ["Ga", 0.3333, 0.6667, 0.359], ["Ga", 0.3333, 0.1667, 0.359], ["Ga", 0.5, 0.5, 0.359], ["Ga", 0.6667, 0.8333, 0.359], ["Ga", 0.5, 0.0, 0.359], ["Ga", 0.6667, 0.3333, 0.359], ["Ga", 0.8333, 0.6667, 0.359], ["Ga", 0.8333, 0.1667, 0.359], ["N", 0.1667, 0.6667, 0.346], ["N", 0.3333, 1.0, 0.346], ["N", 0.1667, 0.1667, 0.346], ["N", 0.3333, 0.5, 0.346], ["N", 0.5, 0.8333, 0.346], ["N", 0.5, 0.3333, 0.346], ["N", 0.6667, 0.6667, 0.346], ["N", 0.8333, 1.0, 0.346], ["N", 0.6667, 0.1667, 0.346], ["N", 0.8333, 0.5, 0.346], ["N", 0.0, 0.8333, 0.346], ["N", 1.0, 0.3333, 0.346], ["H", 0.3333, 1.0, 0.3253], ["H", 0.1667, 0.1667, 0.3253], ["H", 0.3333, 0.5, 0.3253], ["H", 0.5, 0.8333, 0.3253], ["H", 0.6667, 0.6667, 0.3253], ["H", 0.6667, 0.1667, 0.3253], ["H", 0.8333, 0.5, 0.3253], ["H", 0.0, 0.8333, 0.3253], ["H", 1.0, 0.3333, 0.3253], ["Ga", 0.0018, 0.5092, 0.9969], ["Ga", 0.1635, 0.836, 0.0117], ["Ga", 0.003, 0.0053, 0.0026], ["Ga", 0.1714, 0.3345, 0.9988], ["Ga", 0.3328, 0.668, 1.0], ["Ga", 0.3351, 0.1712, 0.9995], ["Ga", 0.5028, 0.5054, 0.999], ["Ga", 0.6675, 0.8385, 0.9988], ["Ga", 0.4942, 0.9958, 0.0009], ["Ga", 0.6691, 0.3296, 0.9988], ["Ga", 0.831, 0.6683, 0.9967], ["Ga", 0.8401, 0.1724, 0.9993], ["N", 0.1665, 0.6689, 0.014], ["N", 0.3327, 0.0048, 0.0143], ["N", 0.1711, 0.1713, 0.0139], ["N", 0.3341, 0.5019, 0.0125], ["N", 0.4992, 0.8328, 0.0133], ["N", 0.5036, 0.3364, 0.012], ["N", 0.6687, 0.6718, 0.0123], ["N", 0.8344, 0.0039, 0.0131], ["N", 0.6663, 0.1623, 0.0127], ["N", 0.8331, 0.5022, 0.0112], ["N", 0.9946, 0.8328, 0.0142], ["N", 0.006, 0.3424, 0.0115], ["Ga", 0.1665, 0.6628, 0.0539], ["Ga", 0.3368, 0.0041, 0.0543], ["Ga", 0.168, 0.1683, 0.0531], ["Ga", 0.3337, 0.4996, 0.0523], ["Ga", 0.5005, 0.8329, 0.0527], ["Ga", 0.5014, 0.3346, 0.052], ["Ga", 0.6669, 0.6674, 0.0519], ["Ga", 0.8321, 0.0004, 0.0527], ["Ga", 0.6675, 0.1667, 0.0524], ["Ga", 0.8335, 0.5006, 0.0515], ["Ga", 0.9951, 0.8324, 0.0542], ["Ga", 0.0012, 0.3347, 0.0518], ["N", 0.0, 0.5, 0.0658], ["N", 0.1667, 0.8333, 0.0658], ["N", 0.0, 0.0, 0.0658], ["N", 0.1667, 0.3333, 0.0658], ["N", 0.3333, 0.6667, 0.0658], ["N", 0.3333, 0.1667, 0.0658], ["N", 0.5, 0.5, 0.0658], ["N", 0.6667, 0.8333, 0.0658], ["N", 0.5, 0.0, 0.0658], ["N", 0.6667, 0.3333, 0.0658], ["N", 0.8333, 0.6667, 0.0658], ["N", 0.8333, 0.1667, 0.0658], ["Ga", 0.0, 0.5, 0.1055], ["Ga", 0.1667, 0.8333, 0.1055], ["Ga", 0.0, 0.0, 0.1055], ["Ga", 0.1667, 0.3333, 0.1055], ["Ga", 0.3333, 0.6667, 0.1055], ["Ga", 0.3333, 0.1667, 0.1055], ["Ga", 0.5, 0.5, 0.1055], ["Ga", 0.6667, 0.8333, 0.1055], ["Ga", 0.5, 0.0, 0.1055], ["Ga", 0.6667, 0.3333, 0.1055], ["Ga", 0.8333, 0.6667, 0.1055], ["Ga", 0.8333, 0.1667, 0.1055], ["N", 0.1667, 0.6667, 0.1185], ["N", 0.3333, 1.0, 0.1185], ["N", 0.1667, 0.1667, 0.1185], ["N", 0.3333, 0.5, 0.1185], ["N", 0.5, 0.8333, 0.1185], ["N", 0.5, 0.3333, 0.1185], ["N", 0.6667, 0.6667, 0.1185], ["N", 0.8333, 1.0, 0.1185], ["N", 0.6667, 0.1667, 0.1185], ["N", 0.8333, 0.5, 0.1185], ["N", 0.0, 0.8333, 0.1185], ["N", 1.0, 0.3333, 0.1185], ["Ga", 0.1667, 0.6667, 0.1583], ["Ga", 0.3333, 1.0, 0.1583], ["Ga", 0.1667, 0.1667, 0.1583], ["Ga", 0.3333, 0.5, 0.1583], ["Ga", 0.5, 0.8333, 0.1583], ["Ga", 0.5, 0.3333, 0.1583], ["Ga", 0.6667, 0.6667, 0.1583], ["Ga", 0.8333, 1.0, 0.1583], ["Ga", 0.6667, 0.1667, 0.1583], ["Ga", 0.8333, 0.5, 0.1583], ["Ga", 0.0, 0.8333, 0.1583], ["Ga", 1.0, 0.3333, 0.1583], ["N", 0.0, 0.5, 0.1713], ["N", 0.1667, 0.8333, 0.1713], ["N", 0.0, 0.0, 0.1713], ["N", 0.1667, 0.3333, 0.1713], ["N", 0.3333, 0.6667, 0.1713], ["N", 0.3333, 0.1667, 0.1713], ["N", 0.5, 0.5, 0.1713], ["N", 0.6667, 0.8333, 0.1713], ["N", 0.5, 0.0, 0.1713], ["N", 0.6667, 0.3333, 0.1713], ["N", 0.8333, 0.6667, 0.1713], ["N", 0.8333, 0.1667, 0.1713], ["Ga", 0.0, 0.5, 0.2111], ["Ga", 0.1667, 0.8333, 0.2111], ["Ga", 0.0, 0.0, 0.2111], ["Ga", 0.1667, 0.3333, 0.2111], ["Ga", 0.3333, 0.6667, 0.2111], ["Ga", 0.3333, 0.1667, 0.2111], ["Ga", 0.5, 0.5, 0.2111], ["Ga", 0.6667, 0.8333, 0.2111], ["Ga", 0.5, 0.0, 0.2111], ["Ga", 0.6667, 0.3333, 0.2111], ["Ga", 0.8333, 0.6667, 0.2111], ["Ga", 0.8333, 0.1667, 0.2111], ["N", 0.1667, 0.6667, 0.2241], ["N", 0.3333, 1.0, 0.2241], ["N", 0.1667, 0.1667, 0.2241], ["N", 0.3333, 0.5, 0.2241], ["N", 0.5, 0.8333, 0.2241], ["N", 0.5, 0.3333, 0.2241], ["N", 0.6667, 0.6667, 0.2241], ["N", 0.8333, 1.0, 0.2241], ["N", 0.6667, 0.1667, 0.2241], ["N", 0.8333, 0.5, 0.2241], ["N", 0.0, 0.8333, 0.2241], ["N", 1.0, 0.3333, 0.2241], ["H", 0.3333, 1.0, 0.2448], ["H", 0.1667, 0.1667, 0.2448], ["H", 0.3333, 0.5, 0.2448], ["H", 0.5, 0.8333, 0.2448], ["H", 0.6667, 0.6667, 0.2448], ["H", 0.6667, 0.1667, 0.2448], ["H", 0.8333, 0.5, 0.2448], ["H", 0.0, 0.8333, 0.2448], ["H", 1.0, 0.3333, 0.2448], ["O", 0.8574, 0.1917, 0.9619], ["La", 0.2593, 0.5124, 0.755], ["La", 0.6539, 0.5792, 0.6966], ["O", 0.1811, 0.3196, 0.9608], ["Sn", 0.7738, 0.7324, 0.7641], ["O", 0.0865, 0.9809, 0.7218], ["La", 0.6843, 0.7052, 0.8686], ["O", 0.4485, 0.9443, 0.6064], ["O", 0.9836, 0.0038, 0.6084], ["O", 0.6476, 0.8497, 0.9031], ["O", 0.439, 0.4916, 0.8466], ["O", 0.6901, 0.4718, 0.6554], ["O", 0.414, 0.4935, 0.7875], ["La", 0.4552, 0.3178, 0.6328], ["Sn", 0.344, 0.4101, 0.8834], ["O", 0.1048, 0.2301, 0.7011], ["O", 0.9876, 0.4694, 0.61], ["O", 0.6263, 0.2516, 0.7423], ["La", 0.4694, 0.6692, 0.9344], ["O", 0.3087, 0.7477, 0.7362], ["O", 0.6568, 0.5108, 0.763], ["La", 0.9883, 0.124, 0.7451], ["O", 0.8229, 0.4016, 0.804], ["La", 0.2228, 0.8235, 0.9476], ["O", 0.534, 0.5303, 0.9023], ["O", 0.3755, 0.4559, 0.659], ["O", 0.693, 0.7564, 0.7299], ["O", 0.3175, 0.721, 0.8527], ["O", 0.3731, 0.05, 0.7673], ["La", 0.5364, 0.3576, 0.9355], ["O", 0.7937, 0.4897, 0.7084], ["O", 0.2, 0.2553, 0.7632], ["La", 0.9455, 0.1459, 0.8709], ["O", 0.6204, 0.7302, 0.6658], ["O", 0.5914, 0.8088, 0.8438], ["O", 0.7373, 0.7149, 0.8054], ["O", 0.8933, 0.9165, 0.8538], ["Sn", 0.1702, 0.1479, 0.9399], ["O", 0.1582, 0.4715, 0.8034], ["La", 0.7659, 0.9661, 0.8123], ["O", 0.4104, 0.041, 0.8465], ["O", 0.8172, 0.1464, 0.6063], ["La", 0.6334, 0.038, 0.6363], ["O", 0.7471, 0.5353, 0.8527], ["O", 0.0523, 0.8665, 0.6617], ["O", 0.2536, 0.5022, 0.9031], ["O", 0.2494, 0.1637, 0.6656], ["O", 0.6086, 0.0213, 0.7085], ["O", 0.9102, 0.0293, 0.6634], ["La", 0.8383, 0.8184, 0.6354], ["O", 0.6515, 0.3143, 0.6064], ["La", 0.7344, 0.3152, 0.8666], ["La", 0.5104, 0.923, 0.8722], ["La", 0.6492, 0.0904, 0.9405], ["O", 0.7281, 0.1088, 0.8546], ["Sn", 0.0665, 0.027, 0.6836], ["O", 0.5076, 0.5161, 0.9617], ["O", 0.1924, 0.245, 0.8627], ["O", 0.3152, 0.1185, 0.6067], ["O", 0.8157, 0.2921, 0.6537], ["O", 0.6615, 0.2933, 0.9621], ["O", 0.8442, 0.7005, 0.9603], ["O", 0.6483, 0.8278, 0.6092], ["La", 0.6169, 0.472, 0.813], ["O", 0.549, 0.869, 0.7896], ["O", 0.6666, 0.8598, 0.9614], ["O", 0.4958, 0.1288, 0.6551], ["La", 0.4402, 0.6481, 0.6321], ["La", 0.4399, 0.2966, 0.7544], ["La", 0.2831, 0.954, 0.6411], ["La", 0.6525, 0.2553, 0.692], ["La", 0.8555, 0.8719, 0.9355], ["O", 0.165, 0.0393, 0.8246], ["O", 0.0213, 0.0112, 0.9659], ["La", 0.1419, 0.6289, 0.8786], ["O", 0.0099, 0.1364, 0.9161], ["O", 0.3153, 0.6767, 0.9631], ["La", 0.9885, 0.7987, 0.8223], ["O", 0.4726, 0.3253, 0.7043], ["O", 0.0837, 0.7927, 0.8632], ["Sn", 0.3318, 0.0332, 0.8093], ["O", 0.1337, 0.9593, 0.9211], ["O", 0.1947, 0.8338, 0.798], ["O", 0.0132, 0.3806, 0.7553], ["O", 0.9417, 0.7033, 0.7633], ["La", 0.8374, 0.457, 0.7514], ["O", 0.5102, 0.5144, 0.6065], ["O", 0.8574, 0.6393, 0.6089], ["La", 0.5783, 0.03, 0.7559], ["La", 0.2307, 0.2895, 0.8144], ["Sn", 0.816, 0.4466, 0.6292], ["La", 0.4031, 0.6711, 0.8152], ["La", 0.0075, 0.2374, 0.6342], ["O", 0.1946, 0.359, 0.6074], ["La", 0.2119, 0.0252, 0.8757], ["O", 0.8067, 0.1426, 0.7763], ["O", 0.9798, 0.2014, 0.8212], ["O", 0.6022, 0.1986, 0.9036], ["Sn", 0.9513, 0.3288, 0.7962], ["O", 0.309, 0.8095, 0.9081], ["O", 0.0302, 0.5487, 0.9601], ["La", 0.4855, 0.7871, 0.7004], ["O", 0.3207, 0.2501, 0.9091], ["O", 0.9429, 0.3718, 0.8868], ["O", 0.4501, 0.9734, 0.964], ["O", 0.3351, 0.1667, 0.9618], ["La", 0.0362, 0.3756, 0.9357], ["O", 0.432, 0.2464, 0.8044], ["O", 0.3815, 0.5109, 0.7163], ["La", 0.1711, 0.849, 0.749], ["O", 0.9007, 0.9364, 0.7748], ["O", 0.4062, 0.8171, 0.6589], ["Sn", 0.306, 0.3394, 0.6917]]}, "structure_after_r2scan": {"lattice_angstrom": [[9.567, 5.524, 0.0], [-9.567, 5.524, 0.0], [0.0, 0.0, 49.218]], "sites_fractional": [["Ga", 0.9935, 0.489, 0.5729], ["Ga", 0.1644, 0.832, 0.563], ["Ga", 0.9991, 0.999, 0.5713], ["Ga", 0.1672, 0.3311, 0.5712], ["Ga", 0.3336, 0.6635, 0.562], ["Ga", 0.3277, 0.16, 0.5712], ["Ga", 0.5033, 0.5018, 0.5702], ["Ga", 0.67, 0.8333, 0.5721], ["Ga", 0.4924, 0.9918, 0.571], ["Ga", 0.6614, 0.3253, 0.5698], ["Ga", 0.8333, 0.6573, 0.5717], ["Ga", 0.8329, 0.162, 0.5706], ["N", 0.1622, 0.6607, 0.5581], ["N", 0.3317, 0.9967, 0.5559], ["N", 0.1655, 0.1644, 0.5572], ["N", 0.3338, 0.4973, 0.556], ["N", 0.5014, 0.8305, 0.5566], ["N", 0.4957, 0.3295, 0.5575], ["N", 0.6722, 0.6678, 0.5577], ["N", 0.8323, 0.9968, 0.5569], ["N", 0.6614, 0.1577, 0.5576], ["N", 0.832, 0.4925, 0.5573], ["N", 0.996, 0.8275, 0.557], ["N", 0.9998, 0.3309, 0.5573], ["Ga", 0.1637, 0.664, 0.5162], ["Ga", 0.3354, 0.0023, 0.5165], ["Ga", 0.1664, 0.1663, 0.518], ["Ga", 0.3333, 0.4966, 0.5165], ["Ga", 0.5035, 0.8358, 0.5168], ["Ga", 0.4994, 0.3328, 0.5179], ["Ga", 0.6679, 0.6675, 0.5182], ["Ga", 0.8332, 0.9999, 0.5179], ["Ga", 0.6668, 0.1659, 0.518], ["Ga", 0.8329, 0.4991, 0.5179], ["Ga", 0.9966, 0.8329, 0.5171], ["Ga", 0.9998, 0.3326, 0.5181], ["N", 0.0, 0.5, 0.5043], ["N", 0.1667, 0.8333, 0.5043], ["N", 0.0, 0.0, 0.5043], ["N", 0.1667, 0.3333, 0.5043], ["N", 0.3333, 0.6667, 0.5043], ["N", 0.3333, 0.1667, 0.5043], ["N", 0.5, 0.5, 0.5043], ["N", 0.6667, 0.8333, 0.5043], ["N", 0.5, 0.0, 0.5043], ["N", 0.6667, 0.3333, 0.5043], ["N", 0.8333, 0.6667, 0.5043], ["N", 0.8333, 0.1667, 0.5043], ["Ga", 0.0, 0.5, 0.4645], ["Ga", 0.1667, 0.8333, 0.4645], ["Ga", 0.0, 0.0, 0.4645], ["Ga", 0.1667, 0.3333, 0.4645], ["Ga", 0.3333, 0.6667, 0.4645], ["Ga", 0.3333, 0.1667, 0.4645], ["Ga", 0.5, 0.5, 0.4645], ["Ga", 0.6667, 0.8333, 0.4645], ["Ga", 0.5, 0.0, 0.4645], ["Ga", 0.6667, 0.3333, 0.4645], ["Ga", 0.8333, 0.6667, 0.4645], ["Ga", 0.8333, 0.1667, 0.4645], ["N", 0.1667, 0.6667, 0.4515], ["N", 0.3333, 1.0, 0.4515], ["N", 0.1667, 0.1667, 0.4515], ["N", 0.3333, 0.5, 0.4515], ["N", 0.5, 0.8333, 0.4515], ["N", 0.5, 0.3333, 0.4515], ["N", 0.6667, 0.6667, 0.4515], ["N", 0.8333, 1.0, 0.4515], ["N", 0.6667, 0.1667, 0.4515], ["N", 0.8333, 0.5, 0.4515], ["N", 0.0, 0.8333, 0.4515], ["N", 1.0, 0.3333, 0.4515], ["Ga", 0.1667, 0.6667, 0.4118], ["Ga", 0.3333, 1.0, 0.4118], ["Ga", 0.1667, 0.1667, 0.4118], ["Ga", 0.3333, 0.5, 0.4118], ["Ga", 0.5, 0.8333, 0.4118], ["Ga", 0.5, 0.3333, 0.4118], ["Ga", 0.6667, 0.6667, 0.4118], ["Ga", 0.8333, 1.0, 0.4118], ["Ga", 0.6667, 0.1667, 0.4118], ["Ga", 0.8333, 0.5, 0.4118], ["Ga", 0.0, 0.8333, 0.4118], ["Ga", 1.0, 0.3333, 0.4118], ["N", 0.0, 0.5, 0.3988], ["N", 0.1667, 0.8333, 0.3988], ["N", 0.0, 0.0, 0.3988], ["N", 0.1667, 0.3333, 0.3988], ["N", 0.3333, 0.6667, 0.3988], ["N", 0.3333, 0.1667, 0.3988], ["N", 0.5, 0.5, 0.3988], ["N", 0.6667, 0.8333, 0.3988], ["N", 0.5, 0.0, 0.3988], ["N", 0.6667, 0.3333, 0.3988], ["N", 0.8333, 0.6667, 0.3988], ["N", 0.8333, 0.1667, 0.3988], ["Ga", 0.0, 0.5, 0.359], ["Ga", 0.1667, 0.8333, 0.359], ["Ga", 0.0, 0.0, 0.359], ["Ga", 0.1667, 0.3333, 0.359], ["Ga", 0.3333, 0.6667, 0.359], ["Ga", 0.3333, 0.1667, 0.359], ["Ga", 0.5, 0.5, 0.359], ["Ga", 0.6667, 0.8333, 0.359], ["Ga", 0.5, 0.0, 0.359], ["Ga", 0.6667, 0.3333, 0.359], ["Ga", 0.8333, 0.6667, 0.359], ["Ga", 0.8333, 0.1667, 0.359], ["N", 0.1667, 0.6667, 0.346], ["N", 0.3333, 1.0, 0.346], ["N", 0.1667, 0.1667, 0.346], ["N", 0.3333, 0.5, 0.346], ["N", 0.5, 0.8333, 0.346], ["N", 0.5, 0.3333, 0.346], ["N", 0.6667, 0.6667, 0.346], ["N", 0.8333, 1.0, 0.346], ["N", 0.6667, 0.1667, 0.346], ["N", 0.8333, 0.5, 0.346], ["N", 0.0, 0.8333, 0.346], ["N", 1.0, 0.3333, 0.346], ["H", 0.3333, 1.0, 0.3253], ["H", 0.1667, 0.1667, 0.3253], ["H", 0.3333, 0.5, 0.3253], ["H", 0.5, 0.8333, 0.3253], ["H", 0.6667, 0.6667, 0.3253], ["H", 0.6667, 0.1667, 0.3253], ["H", 0.8333, 0.5, 0.3253], ["H", 0.0, 0.8333, 0.3253], ["H", 1.0, 0.3333, 0.3253], ["Ga", 0.0014, 0.5115, 0.9976], ["Ga", 0.1643, 0.8366, 0.0116], ["Ga", 0.0039, 0.0072, 0.0024], ["Ga", 0.1725, 0.336, 0.9994], ["Ga", 0.3327, 0.6689, 0.9999], ["Ga", 0.3355, 0.1726, 0.9994], ["Ga", 0.5032, 0.5072, 0.9987], ["Ga", 0.6686, 0.8397, 0.9987], ["Ga", 0.4959, 0.9972, 0.0008], ["Ga", 0.6689, 0.3313, 0.9987], ["Ga", 0.8318, 0.6708, 0.9962], ["Ga", 0.8407, 0.1741, 0.9994], ["N", 0.1675, 0.6701, 0.0144], ["N", 0.3336, 0.0059, 0.0141], ["N", 0.1719, 0.1723, 0.0141], ["N", 0.3354, 0.5037, 0.0128], ["N", 0.4999, 0.8337, 0.0134], ["N", 0.5035, 0.3377, 0.0121], ["N", 0.6697, 0.6732, 0.0123], ["N", 0.8356, 0.0055, 0.0132], ["N", 0.6671, 0.1642, 0.0128], ["N", 0.8325, 0.5043, 0.0114], ["N", 0.9959, 0.8346, 0.014], ["N", 0.0067, 0.3441, 0.0119], ["Ga", 0.1666, 0.663, 0.0539], ["Ga", 0.337, 0.0044, 0.0541], ["Ga", 0.1681, 0.1684, 0.053], ["Ga", 0.334, 0.5, 0.0522], ["Ga", 0.5005, 0.8329, 0.0525], ["Ga", 0.5013, 0.335, 0.0518], ["Ga", 0.667, 0.6675, 0.0517], ["Ga", 0.8322, 0.0006, 0.0525], ["Ga", 0.6676, 0.167, 0.0523], ["Ga", 0.8331, 0.5009, 0.0514], ["Ga", 0.9949, 0.8325, 0.0539], ["Ga", 0.0013, 0.3349, 0.0517], ["N", 0.0, 0.5, 0.0658], ["N", 0.1667, 0.8333, 0.0658], ["N", 0.0, 0.0, 0.0658], ["N", 0.1667, 0.3333, 0.0658], ["N", 0.3333, 0.6667, 0.0658], ["N", 0.3333, 0.1667, 0.0658], ["N", 0.5, 0.5, 0.0658], ["N", 0.6667, 0.8333, 0.0658], ["N", 0.5, 0.0, 0.0658], ["N", 0.6667, 0.3333, 0.0658], ["N", 0.8333, 0.6667, 0.0658], ["N", 0.8333, 0.1667, 0.0658], ["Ga", 0.0, 0.5, 0.1055], ["Ga", 0.1667, 0.8333, 0.1055], ["Ga", 0.0, 0.0, 0.1055], ["Ga", 0.1667, 0.3333, 0.1055], ["Ga", 0.3333, 0.6667, 0.1055], ["Ga", 0.3333, 0.1667, 0.1055], ["Ga", 0.5, 0.5, 0.1055], ["Ga", 0.6667, 0.8333, 0.1055], ["Ga", 0.5, 0.0, 0.1055], ["Ga", 0.6667, 0.3333, 0.1055], ["Ga", 0.8333, 0.6667, 0.1055], ["Ga", 0.8333, 0.1667, 0.1055], ["N", 0.1667, 0.6667, 0.1185], ["N", 0.3333, 1.0, 0.1185], ["N", 0.1667, 0.1667, 0.1185], ["N", 0.3333, 0.5, 0.1185], ["N", 0.5, 0.8333, 0.1185], ["N", 0.5, 0.3333, 0.1185], ["N", 0.6667, 0.6667, 0.1185], ["N", 0.8333, 1.0, 0.1185], ["N", 0.6667, 0.1667, 0.1185], ["N", 0.8333, 0.5, 0.1185], ["N", 0.0, 0.8333, 0.1185], ["N", 1.0, 0.3333, 0.1185], ["Ga", 0.1667, 0.6667, 0.1583], ["Ga", 0.3333, 1.0, 0.1583], ["Ga", 0.1667, 0.1667, 0.1583], ["Ga", 0.3333, 0.5, 0.1583], ["Ga", 0.5, 0.8333, 0.1583], ["Ga", 0.5, 0.3333, 0.1583], ["Ga", 0.6667, 0.6667, 0.1583], ["Ga", 0.8333, 1.0, 0.1583], ["Ga", 0.6667, 0.1667, 0.1583], ["Ga", 0.8333, 0.5, 0.1583], ["Ga", 0.0, 0.8333, 0.1583], ["Ga", 1.0, 0.3333, 0.1583], ["N", 0.0, 0.5, 0.1713], ["N", 0.1667, 0.8333, 0.1713], ["N", 0.0, 0.0, 0.1713], ["N", 0.1667, 0.3333, 0.1713], ["N", 0.3333, 0.6667, 0.1713], ["N", 0.3333, 0.1667, 0.1713], ["N", 0.5, 0.5, 0.1713], ["N", 0.6667, 0.8333, 0.1713], ["N", 0.5, 0.0, 0.1713], ["N", 0.6667, 0.3333, 0.1713], ["N", 0.8333, 0.6667, 0.1713], ["N", 0.8333, 0.1667, 0.1713], ["Ga", 0.0, 0.5, 0.2111], ["Ga", 0.1667, 0.8333, 0.2111], ["Ga", 0.0, 0.0, 0.2111], ["Ga", 0.1667, 0.3333, 0.2111], ["Ga", 0.3333, 0.6667, 0.2111], ["Ga", 0.3333, 0.1667, 0.2111], ["Ga", 0.5, 0.5, 0.2111], ["Ga", 0.6667, 0.8333, 0.2111], ["Ga", 0.5, 0.0, 0.2111], ["Ga", 0.6667, 0.3333, 0.2111], ["Ga", 0.8333, 0.6667, 0.2111], ["Ga", 0.8333, 0.1667, 0.2111], ["N", 0.1667, 0.6667, 0.2241], ["N", 0.3333, 1.0, 0.2241], ["N", 0.1667, 0.1667, 0.2241], ["N", 0.3333, 0.5, 0.2241], ["N", 0.5, 0.8333, 0.2241], ["N", 0.5, 0.3333, 0.2241], ["N", 0.6667, 0.6667, 0.2241], ["N", 0.8333, 1.0, 0.2241], ["N", 0.6667, 0.1667, 0.2241], ["N", 0.8333, 0.5, 0.2241], ["N", 0.0, 0.8333, 0.2241], ["N", 1.0, 0.3333, 0.2241], ["H", 0.3333, 1.0, 0.2448], ["H", 0.1667, 0.1667, 0.2448], ["H", 0.3333, 0.5, 0.2448], ["H", 0.5, 0.8333, 0.2448], ["H", 0.6667, 0.6667, 0.2448], ["H", 0.6667, 0.1667, 0.2448], ["H", 0.8333, 0.5, 0.2448], ["H", 0.0, 0.8333, 0.2448], ["H", 1.0, 0.3333, 0.2448], ["O", 0.8573, 0.1965, 0.9624], ["La", 0.2702, 0.5394, 0.7551], ["La", 0.6561, 0.5911, 0.6977], ["O", 0.1833, 0.3229, 0.9618], ["Sn", 0.7783, 0.7571, 0.7632], ["O", 0.0888, 0.0083, 0.7218], ["La", 0.6975, 0.7301, 0.87], ["O", 0.4508, 0.9463, 0.6067], ["O", 0.9923, 0.9787, 0.6071], ["O", 0.6399, 0.8719, 0.9046], ["O", 0.4275, 0.4984, 0.8461], ["O", 0.6887, 0.4814, 0.6554], ["O", 0.4226, 0.5216, 0.788], ["La", 0.4534, 0.3295, 0.6335], ["Sn", 0.3459, 0.4152, 0.8834], ["O", 0.1015, 0.2512, 0.6982], ["O", 0.9898, 0.4817, 0.6105], ["O", 0.6266, 0.2751, 0.7431], ["La", 0.4697, 0.6785, 0.934], ["O", 0.3302, 0.7792, 0.7361], ["O", 0.6616, 0.5372, 0.7626], ["La", 0.993, 0.1584, 0.7433], ["O", 0.8794, 0.4793, 0.8057], ["La", 0.2252, 0.8369, 0.9475], ["O", 0.5372, 0.5421, 0.9016], ["O", 0.3555, 0.4646, 0.658], ["O", 0.6878, 0.7669, 0.7288], ["O", 0.3274, 0.7344, 0.8547], ["O", 0.3665, 0.0699, 0.7666], ["La", 0.5379, 0.3629, 0.9352], ["O", 0.8022, 0.5069, 0.7085], ["O", 0.2029, 0.2816, 0.7628], ["La", 0.9473, 0.1689, 0.873], ["O", 0.6223, 0.7395, 0.6662], ["O", 0.6066, 0.8294, 0.8435], ["O", 0.7687, 0.7463, 0.8054], ["O", 0.9166, 0.9396, 0.8708], ["Sn", 0.1732, 0.1555, 0.9397], ["O", 0.1697, 0.4953, 0.8047], ["La", 0.7736, 0.9924, 0.8115], ["O", 0.3915, 0.0433, 0.8461], ["O", 0.8348, 0.159, 0.6075], ["La", 0.6417, 0.0565, 0.6357], ["O", 0.7352, 0.5446, 0.8521], ["O", 0.0591, 0.8792, 0.6637], ["O", 0.2535, 0.5043, 0.9035], ["O", 0.255, 0.1772, 0.6666], ["O", 0.6262, 0.049, 0.7103], ["O", 0.9139, 0.0443, 0.6618], ["La", 0.8432, 0.8252, 0.636], ["O", 0.6537, 0.3165, 0.6069], ["La", 0.7347, 0.334, 0.8679], ["La", 0.5114, 0.9449, 0.8722], ["La", 0.6521, 0.0919, 0.9399], ["O", 0.7297, 0.1322, 0.8542], ["Sn", 0.0678, 0.0434, 0.6831], ["O", 0.5078, 0.5199, 0.9617], ["O", 0.1895, 0.2518, 0.8627], ["O", 0.3244, 0.1298, 0.6075], ["O", 0.8216, 0.3096, 0.6543], ["O", 0.6592, 0.2975, 0.9622], ["O", 0.8465, 0.7098, 0.96], ["O", 0.6571, 0.8384, 0.6092], ["La", 0.6014, 0.4991, 0.8136], ["O", 0.5589, 0.9008, 0.791], ["O", 0.669, 0.8632, 0.9616], ["O", 0.5002, 0.1411, 0.6556], ["La", 0.4499, 0.6701, 0.6332], ["La", 0.4405, 0.3186, 0.7541], ["La", 0.2889, 0.9635, 0.6425], ["La", 0.6546, 0.2713, 0.6925], ["La", 0.8608, 0.8842, 0.9347], ["O", 0.1423, 0.033, 0.8209], ["O", 0.0239, 0.0171, 0.9659], ["La", 0.1478, 0.633, 0.8806], ["O", 0.0138, 0.1539, 0.9177], ["O", 0.3111, 0.6742, 0.9633], ["La", 0.9886, 0.7395, 0.8173], ["O", 0.4743, 0.3406, 0.7037], ["O", 0.069, 0.7717, 0.8606], ["Sn", 0.3206, 0.0439, 0.8088], ["O", 0.1303, 0.9638, 0.9212], ["O", 0.2109, 0.8381, 0.7959], ["O", 0.024, 0.4121, 0.7557], ["O", 0.9501, 0.7323, 0.7625], ["La", 0.8382, 0.4763, 0.7519], ["O", 0.504, 0.5213, 0.6065], ["O", 0.8507, 0.6411, 0.6088], ["La", 0.5799, 0.0546, 0.7573], ["La", 0.2289, 0.303, 0.8149], ["Sn", 0.8147, 0.4571, 0.6291], ["La", 0.4042, 0.6996, 0.8156], ["La", 0.0186, 0.2736, 0.6381], ["O", 0.1857, 0.3564, 0.6073], ["La", 0.1653, 0.0082, 0.8729], ["O", 0.8042, 0.1873, 0.7792], ["O", 0.9836, 0.2263, 0.8221], ["O", 0.6041, 0.2048, 0.9037], ["Sn", 0.9655, 0.3621, 0.797], ["O", 0.3113, 0.8143, 0.9094], ["O", 0.026, 0.5538, 0.9613], ["La", 0.5055, 0.8137, 0.7017], ["O", 0.3221, 0.2589, 0.9094], ["O", 0.9428, 0.3856, 0.8892], ["O", 0.4541, 0.975, 0.9642], ["O", 0.3345, 0.1669, 0.9617], ["La", 0.0431, 0.3867, 0.9374], ["O", 0.4287, 0.2618, 0.8048], ["O", 0.3848, 0.5221, 0.7168], ["La", 0.1804, 0.8708, 0.7467], ["O", 0.8681, 0.9641, 0.769], ["O", 0.4175, 0.8377, 0.6598], ["Sn", 0.3065, 0.3551, 0.6915]]}, "definitions": "The barrier for holes is the channel's valence edge less the insulator's, and that for electrons is the insulator's conduction edge less the channel's. By our own rule, the glass's valence edge passes over one filled level for every 20 anions, which in oxides usually puts it 0.2 to 0.7 eV under the highest, and with nitrogen can put it further. Its conduction edge passes over up to as many empty levels that are spread over fewer than ten atoms.", "run_times": ["r²SCAN and HSE06 on the channel's crystal (4 atoms): 11 s on 16 vCPUs (Intel Xeon).", "melt, quench and vibrations of the glass with PET-MAD, 6 runs (91 atoms): 1,310 to 1,636 s each on 4 vCPUs (AMD EPYC).", "r²SCAN relaxation of the glass in the DFT code, 6 runs (91 atoms): 396 to 929 s each on 16 vCPUs (Intel Xeon).", "levels of the glass in the DFT code, once with HSE06 and twice with dielectric-dependent PBE0, 6 runs (91 atoms): 290 to 1,377 s each on 16 vCPUs (Intel Xeon).", "melt and quench of the insulator on the channel with PET-MAD, 10 runs (281 atoms): 1,137 to 1,614 s each on 16 vCPUs (AMD EPYC).", "r²SCAN relaxation of the stack in the DFT code, 10 runs (371 atoms): 678 to 2,433 s each on 16 vCPUs (AMD EPYC, Intel Xeon)."]}